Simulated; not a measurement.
{"formula": "RbPt2O3", "space_group": "R-3m", "property": "relaxed structure and formation energy", "method": {"name": "r²SCAN", "program": "dft", "known_error": "On oxides and halides in our tests, it missed measured formation enthalpies by 0.07 eV per atom and volumes by 1% on average. Its competing phases and elements may have used any of our builds. Put on one zero, their energies agreed within 0.13 meV per atom in nine of ten, but about one magnetic run in fifty ended in another state."}, "notes": ["A learned potential took the relaxation's first steps, and DFT finished it. No distortion of lower symmetry was looked for, except any that an order of spins or orbitals brings, so the crystal may be unstable against one.", "The values with spin–orbit coupling rest on a further run, with no atom moved. All the others leave it out.", "The hull is built from a list of measured and predicted phases of these elements, in the same method. Most of those were relaxed by a learned potential and then loosely by DFT, which in a few left the potential's cell as it was.", "In our tests the cohesive energies of 22 transition metals missed by 0.4 eV per atom on average, and a compound carries its elements' errors in proportion.", "A label such as Pt1 counts that element's sites, in the structure's order.", "The formation energy is relative to bcc Rb, fcc Pt and O₂ molecules.", "Our list of phases has no other structure of this formula, so none was compared.", "In our tests on compounds of Rh, Ir, Pd, Pt or Au with oxygen or a halogen, the gap in r²SCAN was typically 30 to 50% narrower than HSE06's, which may itself be too wide.", "With spin–orbit coupling a gap in r²SCAN is usually too narrow, so it needn't be nearer the real one than the gap without."], "structure": {"cell": {"a": 6.267, "c": 18.471}, "sites": [["Rb", "6c", 0, 0, 0.1776], ["Pt", "3a", 0, 0, 0], ["Pt", "9e", 0.5, 0, 0], ["O", "18h", 0.1661, 0.8339, 0.615]], "relaxed_in": "r²SCAN", "before_relaxation": {"source": "a calculated one from the Alexandria database", "space_group": "R-3m", "cell": {"a": 6.369, "c": 18.661}, "sites": [["Rb", "6c", 0, 0, 0.1779], ["Pt", "3a", 0, 0, 0], ["Pt", "9e", 0.5, 0, 0], ["O", "18h", 0.1652, 0.8348, 0.6156]]}}, "values": {"formation_energy_eV_per_atom": -0.846, "energy_above_hull_meV_per_atom": 30, "cohesive_energy_eV_per_atom": 4.28, "band_gap_eV": 1.13, "gap_is_direct": false, "least_direct_gap_eV": 1.44, "density_g_per_cm3": 8.3, "volume_Å3_per_atom": 17.45, "magnetic_order": "none", "formation_energy_with_spin_orbit_eV_per_atom": -0.848, "band_gap_with_spin_orbit_eV": 0.84, "least_direct_gap_with_spin_orbit_eV": 1.27, "dimensions_of_bonding": 3, "is_polar": false, "nearest_neighbours_Å": {"Pt–O": 2.04, "Rb–O": 2.95}, "neighbours": {"Rb": "9 O (3 at 2.95 and 6 at 3.68 Å), 4 Pt (1 at 3.28 and 3 at 3.40 Å) and 3 Rb at 3.64 Å [3 more O at 4.23 Å]", "Pt1": "6 O at 2.05 Å [PtO₆ octahedron, angles 80 to 100°]", "Pt2": "4 O at 2.04 Å [PtO₄ square, angles 80 to 100°]", "O": "3 Pt (2 at 2.04 and 1 at 2.05 Å) and 3 Rb (1 at 2.95 and 2 at 3.68 Å)"}, "shortest_distances_of_other_pairs_Å": {"Pt–Pt": 3.13}, "lowest_mixture_of_other_formulas": [{"formula": "Rb2Pt3O7", "space_group": "P-1", "share_of_atoms": 0.769, "formation_energy_eV_per_atom": -0.962, "structure_is_by_analogy": true}, {"formula": "Rb3Pt2O4", "space_group": "Cmcm", "share_of_atoms": 0.115, "formation_energy_eV_per_atom": -1.184, "structure_is_by_analogy": true}, {"formula": "Pt", "share_of_atoms": 0.115}], "energy_above_that_mixture_meV_per_atom": 30}, "notes_on_the_results": {"notes": ["Through its 6 O, Pt1 shares edges with 6 Pt. Through its 4 O, Pt2 shares edges with 2 Pt, and corners with 4 Pt (Pt–O–Pt 100°). That count leaves out Rb.", "The relaxed crystal is itself among the listed phases, one from Alexandria.", "No moments survive from a start with parallel spins.", "The band gap is indirect, from Γ to the zone-boundary point k = (0, 0.5, 1). The least direct gap lies at a point near k = (0, 0.33, 0.92). Here k is in the reciprocal axes of the conventional cell."]}, "run_times": {"relaxation_and_ground_state": ["The learned potential PET-MAD, first guess at the structure, which DFT may not use (12 atoms): 10 s on 4 vCPUs (AMD EPYC).", "r²SCAN single point, 3 runs (12 atoms): from 10 s (32 k-points) to 30 s (4×4×4 k-mesh, spin-polarised) on 4 vCPUs (Intel Xeon), summing to 59 s.", "r²SCAN relaxation (12 atoms, 4×4×4 k-mesh, 6 steps): 16 s on 4 vCPUs (Intel Xeon).", "r²SCAN single point with band energies, 2 runs (12 atoms, 4×4×4 k-mesh): 12 s (bands at 50 k-points) and 15 s (bands at 9 k-points) on 4 vCPUs (Intel Xeon).", "r²SCAN+SOC single point with band energies, 2 runs (12 atoms, 32 k-points): 8 s (bands at 10 k-points) and 10 s (with a search for the band edges over many further k-points) on 16 vCPUs (Intel Xeon).", "Together these used 12 vCPU-minutes."]}}